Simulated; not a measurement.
{"formula": "BaMnO3", "space_group": "P6_3/mmc", "property": "refractive index and optical absorption", "method": {"name": "r²SCAN+U by independent particles, moved to HSE06's gap, without excitons, local fields, phonons or spin–orbit coupling", "program": "dft", "known_error": "We have no test on magnets, and in our tests on 54 other crystals with direct gaps over 1.2 eV, it missed the refractive index measured below the gap by 3% on average."}, "notes": ["In a magnet one shift for all transitions is crude, and those within an ion's own shell, which colour many such crystals, are missing.", "The onsets share the error of HSE06's gap. In our tests on 44 magnetic insulators of 3d metals, HSE06 missed the measured gap, mostly an edge of absorption, by 0.7 eV on average, and was usually too wide.", "The remaining notes are on the crystal's structure and ground state.", "In our tests on oxides, the gap in r²SCAN with a U missed measured ones by 0.5 eV on average, and was about as often too wide as too narrow.", "r²SCAN+U can choose the wrong magnetic order, or give one to a crystal that really has none."], "caution": "Some of these results are doubtful; see the notes after them.", "structure": {"cell": {"a": 5.715, "c": 4.842}, "sites": [["Ba", "2c", "1/3", "2/3", 0.25], ["Mn", "2a", 0, 0, 0], ["O", "6h", 0.8517, 0.7034, 0.25]], "relaxed_in": "r²SCAN+U (U = 1.7 eV on Mn)", "starting_structure": "a measured one from the Crystallography Open Database"}, "values": {"refractive_index_at_long_wavelengths": 2.16, "electronic_permittivity": 4.68, "refractive_index_at_589_nm": 2.24, "refractive_index_at_589_nm_by_polarisation": {"across c": 2.15, "along c": 2.42}, "birefringence_at_long_wavelengths": 0.232, "birefringence_at_589_nm": 0.276, "abbe_number": 20, "onset_of_direct_absorption_at_1_per_μm_eV": 4.23, "onset_above_band_gap_eV": 0.34, "onset_of_direct_absorption_at_10_per_μm_eV": 4.5, "direct_absorption_at_589_nm_per_μm": 0, "efficiency_of_an_ideal_solar_cell_0.5_μm_thick_by_direct_absorption_percent": 0.0}, "ground_state": {"method": "r²SCAN+U", "program": "dft", "energy_above_hull_meV_per_atom": 0, "magnetic_order": "antiferromagnetic"}, "notes_on_the_results": {"notes": ["Every transition is moved up by 1.14 eV, which makes the least direct gap 3.88 eV, as in HSE06. That is also its band gap.", "The transition across r²SCAN+U's least direct gap is forbidden or nearly so: its Kane energy 2|p|²/m is under 0.01 eV. The first transition at that point whose mean Kane energy is 1 eV or more lies 1.97 eV higher.", "Direct absorption that is under 1 per μm, but can still matter in a thick piece, begins at the least direct gap of 3.88 eV.", "Some polarisation reaches 1 per μm at 4.18 eV, and at 4.32 eV all of them do, a spread of 0.14 eV. By axis, it is first reached at 4.29 eV across c and 4.18 eV along c.", "Up to 11 eV, the mean ε₂, smoothed, has peaks of 7.7 at 5.1 eV, 7.2 at 6.4 eV and 5.5 at 7.3 eV.", "The order of its spins splits polarisations that the given structure makes alike, so the spread of the onsets is unsure, and the birefringence may owe something to that order."]}, "run_times": {"this_property": ["HSE06 single point (20 atoms, 32 k-points, spin-polarised): 1.9 min on 16 vCPUs (AMD EPYC).", "r²SCAN+U single point with independent-particle optics, 2 runs (20 atoms, 144 k-points, spin-polarised): 22 s (1 k-point for the optics, 72 empty bands) and 22 min (100 empty bands) on 16 vCPUs (AMD EPYC).", "Together these used 6.4 vCPU-hours."]}}